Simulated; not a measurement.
{"formula": "Ba4Fe3Se10", "space_group": "P2_1/c", "property": "effective masses", "method": {"name": "r²SCAN+rVV10 without spin–orbit coupling or phonons, as the bare bands' conductivity masses, averaged over each edge's carriers at 300 K", "program": "The DFT code and BoltzTraP2 26.3.1"}, "notes": ["A carrier's mass is the harmonic mean over directions.", "The distance to the next band is the least at one k-point, among the states within 0.1 eV of the edge.", "The masses are averaged over magnetic domains.", "The moments are held in their order, which a real crystal may have lost at 300 K. Another order, even of nearly the same energy, can halve or double a heavy mass.", "The remaining notes are on the crystal's structure and ground state.", "r²SCAN's large moments can open a gap in a chalcogenide or pnictide of Fe, Co or Ni that is really a metal, as FeSe is, though a real gap may also be over twice as wide.", "r²SCAN+rVV10 can choose the wrong magnetic order, or give one to a crystal that really has none."], "caution": "Some of these results are doubtful; see the notes after them.", "values": {"electron_mass_mₑ": 6.5, "electron_masses_by_direction_mₑ": {"at 2° from a": 4.4, "along b": 5.2, "at 2° from the normal to the ab plane": 26}, "electron_density_of_states_mass_mₑ": 5.3, "effective_density_of_conduction_states_at_300_K_per_cm3": 3.1e+20, "distance_to_the_next_conduction_band_of_its_spin_eV": 0.0, "hole_mass_mₑ": 0.92, "hole_masses_by_direction_mₑ": {"along a": 0.62, "along b": 0.62, "normal to the ab plane": 20}, "hole_density_of_states_mass_mₑ": 2.0, "effective_density_of_valence_states_at_300_K_per_cm3": 6.9e+19, "distance_to_the_next_valence_band_of_its_spin_eV": 0.0}, "structure": {"cell": {"a": 8.833, "b": 8.793, "c": 12.663, "beta": 112.69}, "sites": [["Ba", "4e", 0.0605, 0.1222, 0.3341], ["Ba", "4e", 0.4695, 0.1543, 0.1537], ["Fe", "2a", 0, 0, 0], ["Fe", "4e", 0.223, 0.7117, 0.5262], ["Se", "4e", 0.0641, 0.222, 0.5889], ["Se", "4e", 0.2174, 0.6065, 0.6993], ["Se", "4e", 0.2255, 0.0109, 0.9081], ["Se", "4e", 0.3243, 0.5219, 0.089], ["Se", "4e", 0.4758, 0.2204, 0.4078]], "relaxed_in": "r²SCAN+rVV10", "starting_structure": "a calculated one from the Materials Project"}, "ground_state": {"method": "r²SCAN+rVV10", "program": "dft", "energy_above_hull_meV_per_atom": 0, "magnetic_order": "antiferromagnetic"}, "notes_on_the_results": {"notes": ["The gap of these bands, 0.53 eV, is well under HSE06's, 1.39, but HSE06 can overstate the gaps of such compounds, so either may be the nearer.", "The real crystal may be a metal, without these band edges.", "The magnetic cell is twice as large as the crystal's primitive cell. That folds the bands, so the next band can be the same one, brought from another wavevector."], "on_the_method": {"known_error": "We have no test on magnets or on bands as narrow as its electrons', whose masses depend strongly on the functional, and whose real carriers often hop as small polarons."}}, "run_times": {"this_property": ["r²SCAN+rVV10 single point with band energies, 10 runs (68 atoms, 3×3×3 k-mesh, spin-polarised): from 3.1 min (bands at 19 k-points) to 19 min (bands at 160 k-points) on 16 vCPUs (AMD EPYC), summing to 2.3 h.", "BoltzTraP2, band interpolation and Boltzmann transport (68 atoms, 36 bands, 685 irreducible k-points): 22 s on 4 vCPUs (AMD EPYC).", "Together these used 36 vCPU-hours."]}}